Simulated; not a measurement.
{"formula": "Rb3MgHg2Cl9", "space_group": "P-3m1", "property": "electric field gradients and quadrupole couplings", "method": {"name": "r²SCAN+rVV10", "program": "dft", "known_error": "These runs use's own PAW data, which differ from the ground state's."}, "notes": ["The gradients are for atoms at rest. Vzz is the tensor's principal value of largest size. A coupling is the size of eQVzz/h, for the isotope's tabulated quadrupole moment Q (Stone, IAEA, INDC(NDS)-0833, 2021). A site's number counts its element's sites in the structure's order.", "Spin–orbit coupling is left out, which can move the gradients at and beside Hg. In our tests it moved some heavy elements' by next to nothing, and Bi's in Bi₂Se₃ by over half.", "We haven't compared a gradient at Hg with measurement, so the known error doesn't cover it.", "The remaining notes are on the crystal's structure and ground state.", "The gap of a halide in r²SCAN+rVV10 is typically 25 to 35% too narrow, by our tests."], "structure": {"cell": {"a": 7.288, "c": 8.94}, "sites": [["Rb", "1a", 0, 0, 0], ["Rb", "2d", "1/3", "2/3", 0.3321], ["Mg", "1b", 0, 0, 0.5], ["Hg", "2d", "1/3", "2/3", 0.825], ["Cl", "3e", 0.5, 0, 0], ["Cl", "6i", 0.161, 0.839, 0.6594]], "relaxed_in": "r²SCAN+rVV10", "starting_structure": "a calculated one from the Alexandria database"}, "values": {"sites": {"Rb1": {"Vzz_1e21_V_per_m2": -0.065, "asymmetry": 0.0, "isotope": "87Rb", "quadrupole_coupling_size_MHz": 0.21, "highest_NQR_line_MHz": 0.105}, "Rb2": {"Vzz_1e21_V_per_m2": 0.064, "asymmetry": 0.0, "isotope": "87Rb", "quadrupole_coupling_size_MHz": 0.208, "highest_NQR_line_MHz": 0.104}, "Mg": {"Vzz_1e21_V_per_m2": 0.078, "asymmetry": 0.0, "isotope": "25Mg", "quadrupole_coupling_size_MHz": 0.377, "highest_NQR_line_MHz": 0.113}, "Hg": {"Vzz_1e21_V_per_m2": -0.49, "asymmetry": 0.0, "Vzz_axis": "along c", "isotope": "201Hg", "quadrupole_coupling_size_MHz": 4.59, "highest_NQR_line_MHz": 2.3}, "Cl1": {"Vzz_1e21_V_per_m2": 16.2, "asymmetry": 0.0, "isotope": "35Cl", "quadrupole_coupling_size_MHz": 32.0, "highest_NQR_line_MHz": 16.0}, "Cl2": {"Vzz_1e21_V_per_m2": 11.8, "asymmetry": 0.0, "isotope": "35Cl", "quadrupole_coupling_size_MHz": 23.3, "highest_NQR_line_MHz": 11.7}}}, "ground_state": {"method": "r²SCAN+rVV10", "program": "dft", "energy_above_hull_meV_per_atom": 37, "magnetic_order": "none"}, "run_times": {"this_property": ["r²SCAN+rVV10 single point with electric field gradients (15 atoms, 5×5×5 k-mesh): 20 s on 4 vCPUs (Intel Xeon)."]}}